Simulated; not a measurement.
{"formula": "C5H6N4O", "space_group": "P2_1/c", "property": "orbital make-up of the electronic states", "method": {"name": "r²SCAN+rVV10, with Löwdin's projections of the states", "program": "our DFT code", "known_error": "In our tests on 61 crystals, our DFT code and VASP agreed within 0.05 eV on a centre and 1 point on a share nine times in ten, but another choice of orbitals often changes a share by 10 to 60% of itself, and typically moves a centre by 0.1 eV, or by 0.3 for an early metal's d and 0.7 for a metal's p."}, "notes": ["Our DFT code projects the states on free atoms' orbitals, made orthogonal by Löwdin's method, and our own script averages over energy, so counts and shares are approximate.", "A shell's centre is the mean energy of the middle 80% of its filled states, over all its element's atoms, and its marks are the means around their 10% and 90% points. Its count includes its share of the bonds, so a formally empty shell has one too.", "What a shell has below the lowest energy that is counted, as in the 2s bands of N, O and F, is left out, so its count can be short.", "Energies are from the valence-band top, and states are counted down to −12 eV. A shell may have gaps between its marks, so its centre is a mean and needn't be a level. Weight in a distant band can pull a mark far out, and the centre too.", "The shares of the highest filled and the lowest empty state are means over any states that are degenerate with them. Those within 0.3 eV can differ, since a flatter band nearby can outweigh that state.", "The rest of the states lies in shells that aren't named, such as most elements' outer s, or in no orbital, as between the atoms.", "The remaining notes are on the crystal's structure and ground state.", "In a crystal of molecules, the gap in r²SCAN+rVV10 was typically 35 to 45% narrower than by G₀W₀ in our tests."], "caution": "The crystal's structure or ground state is in some doubt; see the notes after the results.", "structure": {"cell": {"a": 7.184, "b": 7.926, "c": 10.031, "beta": 100.6}, "sites": [["C", "4e", 0.0855, 0.1416, 0.3439], ["C", "4e", 0.1259, 0.2245, 0.9332], ["C", "4e", 0.2426, 0.2412, 0.5564], ["C", "4e", 0.2595, 0.5351, 0.9964], ["C", "4e", 0.3298, 0.7083, 0.0284], ["H", "4e", -0.0023, 0.1593, 0.2446], ["H", "4e", 0.0719, 0.0991, 0.9071], ["H", "4e", 0.2879, 0.1603, 0.1305], ["H", "4e", 0.293, 0.7236, 0.331], ["H", "4e", 0.3779, 0.5705, 0.4422], ["H", "4e", 0.4592, 0.0776, 0.7437], ["O", "4e", 0.4656, 0.5892, 0.6621], ["N", "4e", 0.1512, 0.5139, 0.8743], ["N", "4e", 0.2995, 0.6771, 0.4261], ["N", "4e", 0.3099, 0.0867, 0.5886], ["N", "4e", 0.4097, 0.7415, 0.1524]], "relaxed_in": "r²SCAN+rVV10", "starting_structure": "a measured one from the Crystallography Open Database"}, "values": {"filled_shells": {"C 2p": {"electrons_per_atom": 2.3, "centre_eV": -5.56, "lower_mark_eV": -9.0, "upper_mark_eV": -2.0}, "H 1s": {"electrons_per_atom": 0.5, "centre_eV": -6.74, "lower_mark_eV": -9.4, "upper_mark_eV": -3.9}, "O 2p": {"electrons_per_atom": 4.5, "centre_eV": -4.59, "lower_mark_eV": -8.4, "upper_mark_eV": -0.5}, "N 2p": {"electrons_per_atom": 3.5, "centre_eV": -4.41, "lower_mark_eV": -8.8, "upper_mark_eV": -0.8}}, "shares_within_0.3_eV_of_the_valence_band_top_percent": {"N 2p": 58, "O 2p": 26, "C 2p": 12, "H 1s": 1, "the rest": 3}, "shares_within_0.3_eV_of_the_conduction_band_bottom_percent": {"C 2p": 58, "N 2p": 35, "O 2p": 2, "the rest": 4}, "shares_of_the_highest_filled_state_percent": {"N 2p": 56, "O 2p": 29, "C 2p": 12, "the rest": 3}, "shares_of_the_lowest_empty_state_percent": {"C 2p": 60, "N 2p": 34, "O 2p": 1, "H 1s": 1, "the rest": 5}}, "ground_state": {"method": "r²SCAN+rVV10", "program": "our DFT code", "energy_above_hull_meV_per_atom": 282, "magnetic_order": "none"}, "notes_on_the_results": {"notes": ["The remaining notes are on the crystal's structure and ground state.", "Its volume ends 5% smaller than in the measured structure from which it began. The calculation leaves out thermal and zero-point expansion.", "Learned potentials relaxed some other structures of this formula and put them higher, and DFT didn't calculate them, so one may still be lower."]}, "run_times": {"this_property": ["Our DFT code, r²SCAN+rVV10 single point with density of states (64 atoms, 48 k-points, 336-point k-mesh for the density of states): 2.8 min on 16 vCPUs (Intel Xeon)."]}}